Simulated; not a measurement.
{"step": "TiCpCl3* + Si* → TiCpCl2* + SiCl*", "abbreviations": {"Cp": "cyclopentadienyl, C5H5"}, "face": "C49-TiSi₂(021)", "about": "Part of a network of reactions for the thermal atomic layer deposition of TiSi2 on itself. The slab was cut from the crystal at rev-vdW-DF2's lattice (a = 3.537, b = 13.585, c = 3.572 Å), and is 8.6 Å thick, with its lowest 56% of atoms held and Si outermost. In rev-vdW-DF2 it had the lowest surface energy, by only 0.1%, of 34 endings of 9 low-index faces that aren't polar, each in its smallest cell, at chemical potentials midway between those of the film's equilibria with its two neighbouring solids. In rev-vdW-DF2's tests of this slab with Cl, CO and an adatom, a finer k-mesh than the energies' moved an energy of adsorption by up to 0.010 eV (0.7%), a wider cell (where the site was the same) by 0.01 eV (0.8%), and more held layers by 0.04 eV (3.3%), where the percentages are of those energies' mean size. By rev-vdW-DF2's static energies this ending would take up more Si even at the film's Si-poor limit, so a lone fragment here binds to a face that would probably be partly covered. The solid TiSi2 of a cycle's reactions is the usual form, against which this one's static energy is -0.015 eV an atom in rev-vdW-DF2. The film is taken to be this form of the crystal, though it may grow in another, or be amorphous.", "method": "Plane-wave PAW DFT in our DFT code. rev-vdW-DF2 made the structures and vibrations, from starts that learned potentials proposed, and r²SCAN+rVV10, optB88-vdW and RPBE are single points on those structures. optB88-vdW is close kin to rev-vdW-DF2, so their agreement shows little, and RPBE has no dispersion, so it binds large fragments too weakly. A star marks what is adsorbed. Each fragment is alone in its cell on a clean face, where a film that grows is crowded and rough. Energies are electronic, with no zero-point energy unless they say so. The slab is Ti42Si84, with its lowest 70 atoms held, in a cell of 1.90 nm² by 27.5 Å, with a dipole correction. Its k-mesh is 2×2 shifted for structures and 2×2 shifted for energies, which are extrapolated from a Gaussian smearing of 0.2 eV. Each energy had a search for lower electronic states. rev-vdW-DF2's also tested for a magnet, and the other methods have spin only where it found one. Wavenumbers are with the slab held still, so by the reduced mass the stretch of a bond to one of its atoms is too low, by up to about half where that atom is much the lighter. Reactants and products are each at their lowest found, and apart, from runs that aren't among those timed here. For a metal complex that any cycle doses, a whole silane, H2, O2, O3 and N2O, that is only among the forms in which it lands from the gas. Atoms count as bonded within 1.22 times the sum of their covalent radii plus 0.1 Å, and hollows of different stacking aren't told apart.", "search": "The learned potential PET-MAD began 18 scans and 40 guesses with the bonds half made, and refined the lowest, which it also tried at 24 other places. Another learned potential climbed from 32 copies of the lowest tops. DFT tried 3 of the lowest paths, and a lower one may exist. Moves between sites and conformers are taken to be faster than the step. One calculator jumped between all these structures, which is the likely cause of any warning on its trajectory's energy.", "known_errors": ["Against 15 barriers of small molecules on Ru, Rh, Ir and NiAl, derived from measurements (three are those of functionals that match molecular beams, one of them RPBE), the mean absolute error was 0.41 eV (46% of the mean size) in rev-vdW-DF2, 0.50 (55%) in r²SCAN+rVV10, 0.35 (39%) in optB88-vdW and 0.16 (18%) in RPBE. On average rev-vdW-DF2 put the 7 from the gas 0.56 eV (77%) too low, the 5 splittings on the surface 0.29 eV (31%) too low and the 3 recombinations 0.28 eV (22%) too high. In rev-vdW-DF2, 29 differences between them of over 0.2 eV (0.87 on average) were 58% off, and 86% had the right sign. So rev-vdW-DF2 missed our pass mark (0.2 eV and 25%, with differences under 50% off and 85% right in sign). RPBE met it. Trends between faces are barely tested. No measured case had a halogen, a precursor or a large ligand, or was on Mo or a silicide.", "In all 26 whole reactions that were checked against tabulated enthalpies (of metal halides, carbonyls and RuO₄), all four methods put the way from the gaseous precursor to the film too far uphill, by a mean 1.6 to 1.9 eV a molecule (47% to 57% of the mean size). Their spread doesn't show this error, and how it's shared among the steps is unknown.", "A random 162 steps were searched again on PET-MAD alone, about three times as hard and from another seed. In rev-vdW-DF2 its top was over 0.1 eV lower (about 14% of a typical barrier) in 24, and that much higher in 11. Only 10 of the lower ones were converged saddles that lead to the products, and those were at most 0.5 eV lower.", "As a test of the program alone, VASP made r²SCAN+rVV10 single points on the same structures for 1099 steps of smaller fragments without spin. Its barriers differed from our DFT code's by a mean 0.004 eV (0.6% of their mean size), and by at most 0.03."], "outcome": "The top is a saddle that was converged on DFT's forces, with a negative curvature along its mode. DFT relaxations from its two sides gave the structures before and after it. Those could stop at 0.05 eV/Å, so either may be a shelf and no true minimum.", "top_above_the_reactants_eV": {"r²SCAN+rVV10": 0.56, "optB88-vdW": 0.33, "RPBE": 0.46}, "reaction_energy_eV": {"rev-vdW-DF2": -1.77, "r²SCAN+rVV10": -1.63, "optB88-vdW": -1.66, "RPBE": -1.39, "range": "0.38 eV, 24% of their mean size (0.14 eV without RPBE)", "signs": "agree"}, "rates": {"about": "By transition-state theory, at kT/h over the highest in free energy of the top and the two sides, with no tunnelling, diffusion or count of equivalent paths. Where two fragments meet, a constant is per site, and is to be multiplied by both coverages. The adsorbate's atoms vibrate harmonically on a rigid slab, with imaginary modes and those under 50 cm⁻¹ raised to that, which understates the entropy of what is loosely bound.", "°C": [200, 300, 400], "forward": {"rev-vdW-DF2_zero_point_change_to_the_top_eV": 0.02, "rev-vdW-DF2_prefactor_over_the_top_at_300_°C_per_s": "3.6e+11", "log10_rate_constant_per_s": {"rev-vdW-DF2": [7.9, 8.6, 9.0], "r²SCAN+rVV10": [5.4, 6.4, 7.2], "optB88-vdW": [7.8, 8.5, 8.9], "RPBE": [6.5, 7.3, 7.9], "range": [2.5, 2.2, 1.8], "range_without_RPBE": [2.5, 2.2, 1.8]}}, "backward": {"rev-vdW-DF2_zero_point_change_to_the_top_eV": -0.01, "rev-vdW-DF2_prefactor_over_the_top_at_300_°C_per_s": "8.3e+12", "log10_rate_constant_per_s": {"rev-vdW-DF2": [-9.3, -5.4, -2.7], "r²SCAN+rVV10": [-10.4, -6.3, -3.4], "optB88-vdW": [-8.2, -4.5, -1.9], "RPBE": [-6.8, -3.3, -0.9], "range": [3.6, 3.0, 2.5], "range_without_RPBE": [2.2, 1.8, 1.5]}}}, "in_rev-vdW-DF2": {"apart": {"TiCpCl3*": "Cl to 1 Si and 1 Ti (×2)", "Si*": "Si to 2 Si and 2 Ti", "TiCpCl2*": "Ti to 2 Si and 2 Ti; Cl to 2 Ti (×2)", "SiCl*": "Si to 4 Si and 2 Ti"}, "along_the_path": {"before": {"eV_against_the_top_on_the_structures_mesh": -0.27, "parting_Ti1–Cl13_Å": 2.29, "forming_Cl13–Si15_Å": 3.47, "bonded": "Ti to 1 Si; Cl to 1 Ti; Si to 2 Si and 2 Ti"}, "top": {"eV_against_the_top_on_the_structures_mesh": 0.0, "parting_Ti1–Cl13_Å": 2.45, "forming_Cl13–Si15_Å": 2.32, "bonded": "Ti to 1 Si; Cl to 1 Ti; Si to 2 Si and 2 Ti"}, "after": {"eV_against_the_top_on_the_structures_mesh": -0.91, "parting_Ti1–Cl13_Å": 4.17, "forming_Cl13–Si15_Å": 2.13, "bonded": "Ti to 2 Si; Cl to 1 Ti; Cl to 1 Si; Si to 2 Si and 1 Ti"}}, "at_the_top": {"bonds_to_the_slab_Å": {"Ti1–Si(s)": [2.83], "Cl12–Ti(s)": [2.66], "Si15–Si(s)": [2.23, 2.29], "Si15–Ti(s)": [2.65, 3.15]}, "own_bonds_Å": {"Ti1–C2": 2.4, "Ti1–C4": 2.37, "C2–C4": 1.42, "Ti1–C6": 2.34, "C4–C6": 1.42, "Ti1–C8": 2.35, "C6–C8": 1.42, "Ti1–C10": 2.38, "C2–C10": 1.42, "C8–C10": 1.42, "Ti1–Cl12": 2.42, "Ti1–Cl13": 2.45, "Ti1–Cl14": 2.28, "Cl13–Si15": 2.32}, "bader_charge_e": -0.37, "bader_charges_e": {"Ti1": 1.69, "C2": -0.14, "C4": -0.13, "C6": -0.13, "C8": -0.12, "C10": -0.12, "Cl12": -0.64, "Cl13": -0.65, "Cl14": -0.57, "Si15": 0.08}, "work_function_eV": {"clean": 4.95, "with_it": 4.54}, "d_band_centre_of_the_bonded_atoms_when_clean_eV": 1.01, "largest_move_of_a_slab_atom_Å": 0.22, "wavenumbers_cm-1": "24i 32 41 54 61 75 99 113 132 138 159 168 196 225 247 270 302 336 345 374 398 587 591 807 817 827 829 840 911 912 1007 1010 1051 1059 1127 1251 1359 1366 1423 1433 3110 3122 3144 3152 3164", "structure_Å": "Ti1 0.00 0.00 2.56; C2 -1.06 -2.12 2.92; H3 -1.82 -2.50 2.24; C4 0.34 -2.33 2.82; H5 0.84 -2.89 2.03; C6 0.96 -1.65 3.90; H7 2.04 -1.59 4.07; C8 -0.05 -1.02 4.67; H9 0.11 -0.39 5.54; C10 -1.29 -1.31 4.06; H11 -2.27 -0.97 4.41; Cl12 2.11 -0.25 1.38; Cl13 -2.12 1.22 2.78; Cl14 0.98 1.81 3.54; Si15 -2.16 2.67 0.98; Si(s) -0.42 -0.23 -0.23; Ti(s) 2.20 0.43 -1.19; Ti(s) -0.80 2.25 -1.26; Ti(s) -3.82 4.13 -1.28; Si(s) -3.46 1.53 -0.42; Si(s) -1.41 4.66 0.11"}}, "notes": ["TiCpCl3* is taken as it lands from the gas, with no full bond from its Ti to the slab. A form with one may be much lower, and may be the one in which it lands on another face.", "Whatever has over nine atoms other than H is in a wider cell than the rest. Each energy is taken against its own cell's clean slab."], "doubts": ["Some of these results are doubtful; see the notes after them."], "notes_on_the_results": {"doubts": ["TiCpCl2* moves an atom of the slab by 1.26 Å, so it doesn't simply lie on the face as that was cut."]}, "run_times": ["a search for a fragment's poses with the learned potential PET-MAD (140 atoms): 1,338 s on 16 vCPUs (AMD EPYC).", "a search for a step's saddles with the learned potential PET-MAD (141 atoms): 4,651 s on 16 vCPUs (AMD EPYC).", "rev-vdW-DF2 search for a saddle and its ends in our DFT code, with the learned potential PET-MAD choosing the steps, 2 runs (141 atoms): 2,539 to 7,950 s each on 16 vCPUs (Intel Xeon).", "rev-vdW-DF2 relaxation of a slab in our DFT code (126 atoms): 64 s on 16 vCPUs (AMD EPYC).", "rev-vdW-DF2 single point on a slab in our DFT code, with a search for lower electronic states, 3 runs (126 to 141 atoms): 142 to 474 s each on 16 vCPUs (AMD EPYC, Intel Xeon).", "r²SCAN+rVV10 single point on a slab in our DFT code, with a search for lower electronic states, 2 runs (126 to 141 atoms): 219 to 318 s each on 16 vCPUs (Intel Xeon).", "optB88-vdW single point on a slab in our DFT code, with a search for lower electronic states, 2 runs (126 to 141 atoms): 97 to 140 s each on 16 vCPUs (AMD EPYC, Intel Xeon).", "RPBE single point on a slab in our DFT code, with a search for lower electronic states, 2 runs (126 to 141 atoms): 38 to 44 s each on 16 vCPUs (AMD EPYC).", "searches for saddles and their ends with a learned potential, and not DFT (141 atoms): 20 s on one shared H100.", "rev-vdW-DF2 force constants of an adsorbate by finite differences in our DFT code, 3 runs (141 atoms): 891 to 1,258 s each on 16 vCPUs (AMD EPYC, Intel Xeon)."]}